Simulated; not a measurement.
{"kind": "a ferroelectric domain wall's energy and its barrier to moving", "material": "AlN", "phase": "wurtzite (P6₃mc), whose non-polar parent has flat hexagonal layers. That phase is assumed, and needn't be the stable one, nor switch in practice", "condition": "a bulk crystal strained across its polar axis, by +5% in both directions, with c relaxed, as in a film", "wall": "180° wall on (11-20), the armchair inversion boundary", "method": "Plane-wave PAW DFT at 0 K, with no applied field and no zero-point energy, in our DFT code, whose builds are named with the runs below. The main method is r²SCAN+rVV10, on whose forces the structures were relaxed. The periodic cell has 60 sites and two walls, and is 24 Å long. Its first two vectors are the single domain's, and its third was free, under that domain's own stress, so that the energies are enthalpies. The two domains were joined at a plane and relaxed, from 3 starts. The learned potential PET-MAD then relaxed 15 shaken or shifted copies of one wall, and found no other low form that passed our tests. The step is a climbing elastic band of 7 images, on which one wall moves by 1.63 Å to its next like place, everywhere at once. PET-MAD relaxed 4 starting paths, and DFT 2 of them, with steps that the potential proposed. All that was done again in r²SCAN and PBEsol, each from its own relaxed crystal. The values in LDA and HSE06 are single points on the main method's structures, stretched to each one's own lattice, which tend to agree better than separate relaxations would. Our DFT code's energies are on a 4×4×1 k-mesh through Γ, where the relaxations had it shifted, at a cutoff of 540 eV (510 in HSE06). Its search for lower electronic states was on for each of those points, which were closed shells, without spin. A real wall moves far more easily, by small nuclei and with the help of heat.", "numerical_checks": "In a few early wurtzites and PbTiO₃, VASP's wall energies and barriers on the same structures lay within 3% of these. In 19 walls a search three times as wide changed no energy by over 0.1%, and lowered no barrier by over 3.4 mJ/m² (7%). In short cells of 17 wurtzites and PbTiO₃ the RPA's wall energies lay 3 to 14% over r²SCAN's, and its barriers within 9%. In AgI, CuI and CuBr its energies were 25 to 290% higher, and its barriers up to 41%. In nine fluorites its energies lay within 3%, but for the Pbca wall's, which were about 10 mJ/m² (35 to 71%) lower, and its barriers were up to 54% higher. In longer cells GaN's values moved by under 1%, and the energy and barrier of PbTiO₃'s 90° wall by 1.5 and 11%.", "series": ["The 180° wall on (11-20), the armchair inversion boundary, in bulk AlN that is strained across its polar axis, changing the biaxial strain"], "lab_check": "No measured barrier or binding energy was found, nor any directly measured wall energy, so those are unchecked. The main method met five of six marks on walls' structure and gap, which were set beforehand. At GaN's (10-10) wall one domain's Ga layers lie 7.5 pm along c from the other's N layers, against a measured 8 ± 1 (7% less), and the wall expands by 4.7 pm, against 0 ± 4, which is the miss (1.7% of the planes' spacing; Labat et al., doi:10.1021/acsnano.5b03857). That plane is lower than (11-20), as is seen. The gap there is unchanged within 0.4%, where luminescence suggests a fall of 0.55% (arXiv:1607.04036). That met its mark only barely, so small changes of a gap shouldn't be trusted. In GaN with 31% Sc, the steps between facing columns are 2% larger for the metals, and 15% smaller for N, than those imaged in a film that its authors modelled at that share (arXiv:2312.08645).", "wall_energy_mJ_per_m2": {"r²SCAN+rVV10": 225.8, "r²SCAN": 217.7, "PBEsol": 216.5, "LDA": 227.7, "HSE06": 219.8}, "barrier_to_one_step_mJ_per_m2": {"r²SCAN+rVV10": 171.4, "r²SCAN": 175.6, "PBEsol": 146.4, "LDA": 151.9, "HSE06": 168.7}, "agreement": "The methods agree on the sign of the wall's energy, and span 5% of the largest value. The methods agree on the sign of the barrier, and span 17% of the largest value.", "frame": "The wall lies in the xy plane, with the domain A above it and B below, and a step moves it upwards, so that B grows. From the non-polar parent, A's cations are shifted against its anions towards +x, and B's towards −x, and at a 90° wall both towards +z as well. A row is a line of atoms along x.", "in_r²SCAN+rVV10": {"single_domain": {"lattice_Å": {"a": 3.259, "c": 4.805}, "tensile_stress_GPa": {"a": 19.6, "c": 0.0}, "change_of_polarisation_as_the_wall_passes_by_Berry_phases_µC_per_cm2": 222.1}, "expansion_across_the_wall_pm": 4, "offset_of_A's_cation_lattice_from_B's_along_x_and_y_pm": [60, 0], "rows_across_the_wall": {"columns": "element, height above the wall (Å), shift along x (Å) from the middle of its three anions in the basal plane and the two along c", "rows": ["Al -5.7 -0.495", "Al -5.7 -0.495", "Al -4.1 -0.496", "Al -4.1 -0.496", "Al -2.4 -0.495", "Al -2.4 -0.495", "Al -0.8 -0.395", "Al -0.8 -0.395", "Al 0.8 0.395", "Al 0.8 0.395", "Al 2.4 0.495", "Al 2.4 0.495", "Al 4.1 0.496", "Al 4.1 0.496", "Al 5.7 0.495", "Al 5.7 0.495"]}, "bonds_and_charges": {"about": "An ion's neighbours are the counter-ions within 1.27 times the mean of its three shortest bonds.", "in_a_domain": {"Al": {"ions_by_number_of_neighbours": {"4": 2}, "shortest_mean_longest_bond_Å": [1.907, 1.936, 1.946], "least_and_most_Bader_charge": [2.49, 2.49]}, "N": {"least_and_most_Bader_charge": [-2.49, -2.49]}}, "within_2.9_Å_of_the_wall": {"Al": {"ions_by_number_of_neighbours": {"4": 8}, "shortest_mean_longest_bond_Å": [1.905, 1.934, 1.952], "least_and_most_Bader_charge": [2.49, 2.5]}, "N": {"least_and_most_Bader_charge": [-2.5, -2.49]}}, "the_same_at_the_top_of_the_step": {"Al": {"ions_by_number_of_neighbours": {"4": 6}, "shortest_mean_longest_bond_Å": [1.902, 1.947, 2.296], "least_and_most_Bader_charge": [2.49, 2.5]}, "N": {"least_and_most_Bader_charge": [-2.5, -2.48]}}}, "step": {"wall's_area_in_the_cell_Å2": 27.1, "images'_energies_meV": [0, 104, 252, 290, 239, 290, 252, 104, 0], "share_of_the_step's_dipole_by_formal_charges": [0.0, 0.11, 0.24, 0.33, 0.5, 0.67, 0.76, 0.89, 1.0], "furthest_move": "Al, by 0.56 Å", "order": "The cell's 2 moving rows go one after another.", "field_that_would_tilt_every_image_below_the_start_to_first_order_MV_per_cm": 17.0}}, "in_r²SCAN": {"lattice_Å": {"a": 3.262, "c": 4.816}, "tensile_stress_GPa": {"a": 19.5, "c": 0.0}, "change_of_polarisation_as_the_wall_passes_by_Berry_phases_µC_per_cm2": 223.0}, "in_PBEsol": {"lattice_Å": {"a": 3.269, "c": 4.796}, "tensile_stress_GPa": {"a": 17.9, "c": 0.0}, "change_of_polarisation_as_the_wall_passes_by_Berry_phases_µC_per_cm2": 216.4}, "band_edges": {"about": "On the k-mesh, with the potentials lined up in the middles of the domains.", "r²SCAN+rVV10": {"gap_of_a_single_domain_eV": 3.863, "gap_of_the_cell_with_walls_eV": 3.766, "shifts_of_its_valence_and_conduction_edges_eV": [0.07, -0.03]}, "HSE06": {"gap_of_a_single_domain_eV": 4.596, "gap_of_the_cell_with_walls_eV": 4.498, "shifts_of_its_valence_and_conduction_edges_eV": [0.07, -0.03]}}, "structure_in_r²SCAN+rVV10": {"about": "The atoms within 5.5 Å of the plane where the domains were joined, in Å.", "cell": [[4.805, 0.0, 0.0], [0.0, 5.645, 0.0], [0.0, 2.822, 24.518]], "atoms": ["Al -0.226 1.789 -4.091", "Al 2.177 3.669 -4.091", "N 0.270 3.670 -4.089", "N 2.672 1.788 -4.089", "Al -0.227 4.612 -2.457", "Al 2.176 0.846 -2.457", "N 0.271 0.846 -2.461", "N 2.674 4.612 -2.461", "Al -0.208 1.804 -0.848", "Al 2.195 3.654 -0.848", "N 0.259 3.666 -0.843", "N 2.662 1.792 -0.843", "Al 0.357 4.626 0.854", "Al 2.760 0.831 0.854", "N -0.109 0.844 0.849", "N 2.293 4.614 0.849", "Al 0.377 1.790 2.463", "Al 2.779 3.668 2.463", "N -0.121 3.668 2.468", "N 2.281 1.790 2.468", "Al 0.376 4.611 4.097", "Al 2.778 0.847 4.097", "N -0.120 0.848 4.096", "N 2.283 4.610 4.096"]}, "run_times": ["r²SCAN+rVV10 relaxation of the unit cell in our DFT code, with starts or steps proposed by the learned potential PET-MAD, and its Berry phases, 2 runs (4 atoms): 26 to 27 s each on 8 vCPUs (AMD EPYC).", "r²SCAN+rVV10 relaxations and elastic bands of a clean wall in our DFT code, with starts or steps proposed by the learned potential PET-MAD (60 atoms): 563 s on 8 vCPUs (AMD EPYC).", "r²SCAN+rVV10 single points in our DFT code, with a search for lower electronic states (60 atoms): 46 s on 8 vCPUs (AMD EPYC).", "LDA relaxation of the unit cell in our DFT code, with starts or steps proposed by the learned potential PET-MAD, and its Berry phases, 2 runs (4 atoms): 17 to 28 s each on 8 vCPUs (AMD EPYC).", "LDA single points in our DFT code, with a search for lower electronic states (60 atoms): 28 s on 8 vCPUs (AMD EPYC).", "HSE06 relaxation of the unit cell in our DFT code, with starts or steps proposed by the learned potential PET-MAD, 2 runs (4 atoms): 19 to 25 s each on 8 vCPUs (AMD EPYC).", "HSE06 single points in our DFT code, with a search for lower electronic states (60 atoms): 22 s on one H200.", "r²SCAN relaxation of the unit cell in our DFT code, with starts or steps proposed by the learned potential PET-MAD, and its Berry phases, 2 runs (4 atoms): 22 to 27 s each on 8 vCPUs (AMD EPYC).", "r²SCAN relaxations and elastic bands of a clean wall in our DFT code, with starts or steps proposed by the learned potential PET-MAD (60 atoms): 412 s on 8 vCPUs (AMD EPYC).", "r²SCAN single points in our DFT code, with a search for lower electronic states (60 atoms): 33 s on 8 vCPUs (AMD EPYC).", "PBEsol relaxation of the unit cell in our DFT code, with starts or steps proposed by the learned potential PET-MAD, and its Berry phases, 2 runs (4 atoms): 20 to 27 s each on 8 vCPUs (AMD EPYC).", "PBEsol relaxations and elastic bands of a clean wall in our DFT code, with starts or steps proposed by the learned potential PET-MAD (60 atoms): 344 s on 8 vCPUs (AMD EPYC).", "PBEsol single points in our DFT code, with a search for lower electronic states (60 atoms): 24 s on 8 vCPUs (AMD EPYC)."]}